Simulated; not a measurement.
{"formula": "Cs2CaCe2Se6", "space_group": "C2/m", "property": "Bader charges", "method": {"name": "r²SCAN+rVV10, with Bader's analysis of the density", "program": "our DFT code", "known_error": "In our tests on over 100 crystals, our DFT code's and VASP's mean charges of an element differed by 0.01 e in the median, and by about 0.3 e at most, in perchlorates, where our DFT code's match a calculation with all the electrons."}, "notes": ["A Bader charge is not an oxidation state: in a salt it's usually smaller, and in an alloy it also counts how the atoms share the space.", "Our own script averages the atoms' charges, and gives any maximum of the density on a bond between two like atoms of a non-metal or metalloid to those atoms.", "The remaining notes are on the crystal's structure and ground state.", "r²SCAN leaves the 4f electron of trivalent Ce at the Fermi level, which can make an insulator a metal. A partly filled 4f shell has several states in r²SCAN, and a calculation can end in one that is up to 0.1 eV per atom above the lowest.", "The gap in r²SCAN+rVV10 is typically 20 to 30% too narrow, by our tests."], "caution": "The crystal's structure or ground state is in some doubt; see the notes after the results.", "values": {"mean_charges_e": {"Cs": 0.8, "Ca": 1.5, "Ce": 1.86, "Se": -1.14}, "mean_basin_volumes_Å3": {"Cs": 39.1, "Ca": 14.2, "Ce": 19.6, "Se": 39.8}}, "structure": {"cell": {"a": 7.333, "b": 12.734, "c": 8.735, "beta": 105.53}, "sites": [["Cs", "4g", 0, 0.1621, 0], ["Ca", "2c", 0, 0, 0.5], ["Ce", "4h", 0, 0.3339, 0.5], ["Se", "4i", 0.2872, 0, 0.3157], ["Se", "8j", 0.2311, 0.1733, 0.6835]], "relaxed_in": "r²SCAN+rVV10", "starting_structure": "a calculated one from the Alexandria database"}, "ground_state": {"method": "r²SCAN+rVV10", "program": "our DFT code", "energy_above_hull_meV_per_atom": 46, "magnetic_order": "none"}, "notes_on_the_results": {"notes": ["The basins leave out 6% of the cell, where the density is under 0.001 electrons per bohr³.", "The remaining notes are on the crystal's structure and ground state.", "Its Ce comes out tetravalent, with no moment, which is doubtful in a compound without N, O, F or Cl: in our tests Ce was trivalent in all 30 such compounds that had a gap and a measured structure, though most of their formulas ask for that. So the real crystal, if it exists, may have moments on Ce, and then a narrower gap or none, whatever the method's usual error."]}, "run_times": {"this_property": ["Our DFT code, r²SCAN+rVV10 single point with Bader charges (11 atoms, 100 k-points): 29 s on 16 vCPUs (AMD EPYC)."]}}